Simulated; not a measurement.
{"formula": "La4Rh2Au5", "space_group": "P2/m", "property": "optical response and colour of a metal", "method": {"name": "r²SCAN", "program": "dft", "known_error": "In our tests on 21 metals, its reflectance near 633 nm missed the measured one by 4 percentage points in the median, but by 19 to 28 in copper, TiN and AuAl₂, and in an earlier test by 38 in VN."}, "notes": ["The spectrum is that of independent particles, without local fields or spin–orbit coupling. The free electrons' damping isn't calculated, but taken as 0.1 eV. The transitions between bands are smeared by 0.1 eV, and their lifetimes, which would smooth peaks and dips, are left out.", "A reflectance is a flat surface's at normal incidence, and the colour is that of its mirror reflection in daylight. They and ε are means over polarisations. The film is free-standing and has that mean ε, and the sunlight is AM1.5G. The sphere is far smaller than the wavelength, and a value for a range is a mean over photon energy.", "r²SCAN puts the filled d bands of Au too high, so any transitions from them begin too low, in a true metal by some tenths of an eV. r²SCAN misplaces the f levels of La, so the transitions from or to them are unreliable.", "The lowest plasmon is taken as the first energy at which ε₁ rises through zero with an ε₂ under 2, or under 5 if that zero is sharp. The strongest peak of energy loss can lie far higher. Over 8 eV ε₁ often grazes zero, so the plasmon can be many eV wide, and another zero could have counted. Its energy hasn't been tested against measurement."], "structure": {"cell": {"a": 7.381, "b": 3.946, "c": 9.179, "beta": 92.68}, "sites": [["La", "2m", 0.2621, 0, 0.607], ["La", "2m", 0.2891, 0, 0.1531], ["Rh", "2n", 0.4553, 0.5, 0.3557], ["Au", "1b", 0, 0.5, 0], ["Au", "2n", 0.0746, 0.5, 0.3562], ["Au", "2n", 0.344, 0.5, 0.8859]], "relaxed_in": "r²SCAN", "starting_structure": "a calculated one from the Alexandria database"}, "values": {"unscreened_plasma_energy_of_free_electrons_eV": 2.81, "least_unscreened_plasma_energy_over_polarisations_eV": 2.24, "polarisation_of_plasmon_and_onset": "in the direction in which the crystal conducts best", "lowest_plasmon_eV": 11.61, "interband_onset_eV": null, "reflectance_percent": {"450 nm": 49, "550 nm": 48, "633 nm": 50, "650 nm": 50}, "permittivity_at_633_nm": {"ε1": 0.45, "ε2": 16}, "interband_ε2": {"0.5 eV": 68, "0.75 eV": 40, "1 eV": 32, "1.25 eV": 26, "1.5 eV": 21, "2 eV": 16, "3 eV": 12, "5 eV": 7.1}, "colour_CIELAB": {"L*": 75, "a*": 1, "b*": 0, "C*": 1}, "sunlight_absorbed_by_an_opaque_piece_percent": 45, "daylight_through_a_10_nm_film_percent": 29, "width_of_hyperbolic_range_eV": 0.0, "absorption_of_a_small_sphere_in_water_um2_per_um3": {"400 to 700 nm": 17, "700 to 1350 nm": 6.4}, "mean_interband_ε2_from_800_to_2500_nm": 34}, "ground_state": {"method": "r²SCAN", "program": "dft", "energy_above_hull_meV_per_atom": 19, "magnetic_order": "none"}, "notes_on_the_results": {"notes": ["The free electrons' plasma energy is 2.81 eV (3.4 along b, 2.6 at 42° from a and 2.2 at 45° from c). The plasmon is given for light polarised in the direction in which the crystal conducts best. That polarisation's ε₁ first rises through zero at 1.37 eV, but with an ε₂ of 14 that is too damped to count as a plasmon. The lowest zero that is sharp, or has little loss, is the plasmon at 11.61 eV.", "For light polarised in the direction in which the crystal conducts best, the ε₂ of the transitions between bands is already over 1 at 0.3 eV, the lowest energy that is looked at, so no onset is given. A clear window, in which it stays under 1 just above the plasmon, is looked for only where the plasmon lies under 5 eV.", "At 633 nm, by axis, ε is −3.3 + 14i at 17° from c, −1.1 + 19i at 20° from a and 5.7 + 14i along b. Depending on the polarisation, the reflectance runs from 43 to 54%, a contrast of 11 points.", "The absorption of a small sphere of it in water has no strong, clear peak between 0.5 and 5 eV, but rises to 66 μm² per μm³ by 5 eV. The sphere's plasmon needs ε₁ near −3.5 and a small ε₂.", "From 0.3 eV, the lowest energy that is looked at, to 4.80 eV, ε₁ is negative for one polarisation and positive for another, and that is the widest of several such stretches. But to count as hyperbolic it has to be larger in size than ε₂ in both, and no such range is 0.05 eV wide. Within that stretch it comes nearest at 1.75 eV, where ε is −5.8 + 18i at 34° from c and 4.3 + 13i along b."]}, "run_times": {"this_property": ["r²SCAN single point with independent-particle optics (11 atoms, 240 k-points, 120-point k-mesh for the optics, 222 bands, k·p interpolation between the k-points): 67 s on 16 vCPUs (AMD EPYC)."]}}